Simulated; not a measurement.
{"material": "amorphous B₆₈N₂₄Si₈ at 2.803 g/cm³", "family": "covalent amorphous films", "design": {"base": "B", "second": "N", "second_percent": 24, "third": "Si", "third_percent": 8, "fourth": null, "fourth_percent": 0, "packing": 98}, "nominal_atomic_percent": {"B": 68.0, "N": 24.0, "Si": 8.0}, "method": "One cell of this glass, which learned potentials quenched from the melt and DFT then relaxed. One cell's values scatter about the glass's. Springs hindered gas molecules from forming while it was hot, and where there is Si they also hinder any O from bonding to C or H. The density is an input. So fast a quench leaves far more dangling bonds than a real film has, and the composition may really crystallise or unmix. VASP then calculated the cells in r²SCAN+rVV10 at one k-point, without spin. A cell counts as relaxed if no force is over 0.15 eV/Å. A learned potential proposes how the ions follow a strain or a field, and directions in which it slides are pinned. That can leave one cell's modulus a fifth too high. The moduli are Voigt's averages, an upper bound. Neighbours are counted within 0.4 Å of the sum of their covalent radii but not across four-membered rings, and their means are over the atoms other than hydrogen. The mean bond length averages each kind of bond's median, and leaves out bonds to hydrogen. The formation energy is from the elements' crystals and molecules, whose runs had their own cutoff and k-meshes, with no correction. The electrons' responses are plain r²SCAN's. The spectrum is of independent electrons on a finer mesh, with the empty bands raised by HSE06's shift. The index is at 633 nm, from ε∞ in a finite field, with that spectrum's dispersion. A defect's absorption can pull a cell's index below √ε∞.", "check_against_measurements": {"summary": "Against measurements on deposited films, at their measured densities, this method's mean error, and its root-mean-square error in a change, were: Young's modulus 15% high and 31% (9 cases, and 4 with no value); index 31% high and 76% (10 cases, and 7 with no value); dielectric constant κ 4% low and 23% (13 cases, and 1 with no value). Over amorphous materials of all sorts, they were 1% high and 2% for 50 bond lengths, and 1% high and 13% for 53 coordination numbers. The index did no better than predicting no change. No formation energy or thermal conductivity was compared.", "properties": {"Young's modulus": {"bar": "missed, with an error in a change of 31%, against a bar of 22% and 143% for predicting no change", "least_change_taken_as_resolved": "37%"}, "dielectric constant κ": {"bar": "missed, with an error in a change of 23%, against a bar of 15% and 40% for predicting no change", "least_change_taken_as_resolved": "27%"}, "mean bond length": {"bar": "missed, with an error in a change of 2.7% among films, against a bar of 2% and 22% for predicting no change", "least_change_taken_as_resolved": "4%"}, "mean coordination number": {"bar": "missed, with an error in a change of 13% (15% among films), against a bar of 10% and 69% for predicting no change", "least_change_taken_as_resolved": "17%"}}, "failed": {"refractive index": "an error in a change of 76%, against a bar of 3.5% and 18% for predicting no change"}}, "atoms_in_the_cell": {"B": 68, "N": 24, "Si": 8}, "density_g_per_cm3": 2.803, "youngs_modulus_gpa": 373.464, "mean_coordination": 4.58, "mean_bond_length_angstrom": 1.722, "formation_energy_ev_per_atom": -0.244, "pressure_gpa": 0.31, "bulk_modulus_gpa": 188.439, "shear_modulus_gpa": 159.643, "hse06_gap_between_levels_at_gamma_ev": 0.751, "failures": ["It gave no response to a field. The electrons didn't reach self-consistency."], "structure_from_the_learned_potential": {"cubic_cell_side_angstrom": 9.157, "positions_angstrom": {"B": [[6.147, 9.089, 7.827], [5.458, 5.993, 7.871], [1.513, 4.563, 3.956], [4.445, 1.72, 8.247], [0.893, 8.176, 7.492], [3.209, 1.925, 3.245], [2.276, 6.226, 3.456], [6.268, 1.88, 6.325], [7.007, 8.563, 2.882], [4.783, 0.327, 1.832], [0.249, 7.667, 3.675], [4.712, 7.445, 3.451], [5.693, 4.36, 8.713], [8.33, 8.314, 5.395], [9.097, 4.932, 8.082], [6.337, 8.299, 0.27], [8.229, 0.894, 4.683], [5.21, 8.738, 5.967], [5.533, 2.796, 2.152], [6.736, 8.114, 6.435], [8.434, 5.793, 6.79], [5.282, 6.927, 0.301], [3.278, 4.616, 1.854], [6.97, 6.653, 0.447], [4.727, 4.536, 7.27], [6.993, 7.025, 4.966], [1.465, 1.7, 5.13], [5.761, 1.556, 3.88], [8.814, 2.353, 6.804], [5.658, 5.507, 1.106], [6.838, 6.527, 7.01], [2.966, 3.896, 0.27], [7.117, 5.32, 5.794], [2.894, 3.668, 3.305], [0.129, 3.557, 8.974], [3.911, 6.944, 8.526], [0.062, 8.411, 1.323], [8.619, 7.832, 9.008], [0.504, 3.532, 1.505], [3.85, 1.466, 5.731], [0.605, 6.581, 8.223], [1.635, 2.901, 0.252], [7.367, 1.099, 1.841], [4.294, 3.37, 8.573], [5.156, 4.507, 2.45], [4.628, 8.491, 8.779], [5.932, 3.575, 3.73], [3.611, 8.06, 7.227], [7.891, 5.534, 4.296], [2.517, 8.591, 2.579], [3.948, 6.229, 4.346], [4.464, 4.58, 4.007], [8.78, 6.781, 4.875], [8.089, 6.281, 8.423], [0.525, 7.002, 6.294], [8.43, 4.145, 6.396], [2.94, 4.841, 4.688], [2.478, 0.569, 0.779], [3.979, 6.222, 6.967], [1.58, 4.555, 2.317], [7.481, 4.289, 3.314], [7.929, 0.077, 6.876], [4.107, 7.436, 5.649], [0.079, 1.101, 8.955], [8.047, 3.51, 1.946], [2.107, 1.215, 7.421], [1.639, 4.275, 8.272], [4.607, 4.064, 0.927]], "N": [[3.523, 1.58, 7.1], [4.731, 1.58, 2.723], [2.435, 5.85, 1.954], [1.072, 1.839, 6.487], [7.136, 0.841, 3.516], [8.555, 2.361, 8.366], [8.51, 7.863, 2.562], [2.842, 1.489, 4.714], [8.897, 9.033, 8.051], [1.795, 8.324, 1.188], [1.74, 7.757, 3.674], [7.758, 1.436, 6.131], [5.274, 1.091, 5.371], [2.205, 8.766, 7.147], [4.038, 0.526, 0.389], [5.942, 1.465, 7.839], [2.297, 1.03, 2.331], [0.292, 1.799, 4.161], [8.838, 0.795, 1.329], [6.923, 2.507, 1.431], [4.043, 8.38, 2.616], [6.265, 7.395, 3.559], [6.342, 9.123, 1.561], [1.634, 1.405, 8.931]], "Si": [[2.195, 7.738, 5.484], [9.062, 3.749, 4.539], [5.887, 3.811, 5.81], [2.218, 6.759, 0.429], [6.838, 2.741, 8.768], [0.719, 1.809, 2.401], [2.785, 4.609, 6.71], [7.258, 6.223, 2.414]]}}, "structure_relaxed_by_dft": {"cubic_cell_side_angstrom": 9.157, "positions_angstrom": {"B": [[6.152, 9.083, 7.818], [5.433, 5.997, 7.824], [1.565, 4.58, 4.044], [4.44, 1.731, 8.258], [0.908, 8.218, 7.489], [3.214, 1.911, 3.236], [2.304, 6.336, 3.411], [6.283, 1.834, 6.322], [7.067, 8.478, 2.841], [4.802, 0.31, 1.828], [0.233, 7.664, 3.644], [4.698, 7.417, 3.482], [5.706, 4.356, 8.707], [8.346, 8.274, 5.395], [0.038, 5.069, 8.241], [6.388, 8.329, 0.246], [8.222, 0.838, 4.678], [5.212, 8.691, 6.01], [5.562, 2.807, 2.244], [6.778, 8.11, 6.445], [8.373, 5.747, 6.893], [5.315, 6.956, 0.256], [3.296, 4.666, 1.897], [7.044, 6.715, 0.547], [4.827, 4.528, 7.232], [6.967, 6.998, 4.979], [1.472, 1.685, 5.108], [5.741, 1.333, 3.911], [8.841, 2.268, 6.778], [5.625, 5.486, 0.956], [6.875, 6.602, 7.142], [2.949, 3.935, 0.315], [6.949, 5.44, 5.92], [2.909, 3.64, 3.303], [0.209, 3.592, 8.937], [3.92, 6.946, 8.517], [0.062, 8.446, 1.316], [8.519, 7.891, 9.02], [0.524, 3.573, 1.53], [3.839, 1.432, 5.729], [0.589, 6.664, 8.191], [1.661, 2.9, 0.279], [7.362, 1.098, 1.843], [4.264, 3.379, 8.516], [5.147, 4.574, 2.389], [4.625, 8.499, 8.742], [5.928, 3.728, 3.696], [3.628, 8.112, 7.238], [7.956, 5.419, 4.544], [2.511, 8.597, 2.549], [3.808, 6.204, 4.369], [4.405, 4.602, 3.949], [8.804, 6.767, 4.894], [8.097, 6.284, 8.508], [0.501, 7.013, 6.314], [8.117, 4.255, 6.052], [3.008, 4.514, 4.834], [2.488, 0.561, 0.749], [3.968, 6.168, 6.933], [1.546, 4.642, 2.388], [7.507, 4.354, 3.3], [7.997, 0.06, 6.836], [4.09, 7.399, 5.652], [0.089, 1.139, 8.938], [8.062, 3.532, 1.965], [2.115, 1.241, 7.422], [1.684, 4.337, 8.375], [4.571, 4.064, 0.875]], "N": [[3.531, 1.582, 7.091], [4.756, 1.563, 2.753], [2.43, 5.899, 1.946], [1.071, 1.855, 6.462], [7.129, 0.793, 3.538], [8.56, 2.432, 8.305], [8.536, 7.969, 2.572], [2.834, 1.444, 4.697], [8.906, 9.07, 8.051], [1.784, 8.319, 1.162], [1.719, 7.799, 3.655], [7.772, 1.415, 6.111], [5.271, 1.038, 5.374], [2.216, 8.8, 7.157], [4.048, 0.531, 0.368], [5.964, 1.463, 7.837], [2.315, 1.009, 2.313], [0.282, 1.801, 4.131], [8.831, 0.847, 1.305], [6.925, 2.52, 1.463], [4.057, 8.34, 2.596], [6.273, 7.307, 3.541], [6.35, 9.119, 1.557], [1.637, 1.422, 8.923]], "Si": [[2.172, 7.747, 5.459], [9.063, 3.651, 4.41], [5.939, 3.726, 5.736], [2.209, 6.753, 0.369], [6.849, 2.74, 8.783], [0.761, 1.814, 2.359], [2.844, 4.519, 6.81], [7.009, 6.016, 2.388]]}}, "run_times": ["melt and quenches on learned NEPs in LAMMPS, and an anneal on PET-MAD-S 1.6, 6 runs (100 atoms): 3,194 to 3,347 s each on 4 vCPUs (Intel Xeon).", "r²SCAN+rVV10 relaxation in VASP, 6 runs (100 atoms): 292 to 1,314 s each on 16 vCPUs (AMD EPYC, Intel Xeon).", "r²SCAN response to a field in VASP, with no result, 2 runs: 2,661 to 3,892 s each on 16 vCPUs (AMD EPYC).", "r²SCAN+rVV10 elastic constants in VASP, 6 runs (100 atoms): 548 to 1,324 s each on 16 vCPUs (AMD EPYC, Intel Xeon).", "HSE06 levels in VASP, 4 runs (100 atoms): 46 to 59 s each on 16 vCPUs (AMD EPYC, Intel Xeon).", "r²SCAN optical spectrum in VASP, 4 runs (100 atoms): 218 to 269 s each on 16 vCPUs (AMD EPYC, Intel Xeon).", "r²SCAN response to a field in VASP, 2 runs (100 atoms): 374 to 901 s each on 16 vCPUs (AMD EPYC, Intel Xeon).", "r²SCAN+rVV10 force constants in VASP, 2 runs (100 atoms): 445 to 809 s each on 16 vCPUs (AMD EPYC, Intel Xeon)."]}